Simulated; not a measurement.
{"formula": "Cu10Hg3Zn2Sn5S20", "space_group": "C2", "property": "surface energy and band edges", "of": {"face": "(2 0 -1)", "terminations": ["CuS (out of CuS2), with Sn at 0.26 Å, CuS2 at 0.50 Å and Hg at 0.68 Å beneath it as cut", "S (out of CuS2), with Zn at 0.27 Å, S at 0.57 Å, Cu at 0.68 Å, S at 0.85 Å, Sn at 1.09 Å, CuS2 at 1.34 Å, Hg at 1.54 Å, CuS2 at 1.74 Å, Sn at 1.99 Å, S at 2.23 Å, Cu at 2.40 Å, S at 2.51 Å, Zn at 2.81 Å, CuS2 at 3.10 Å and Sn at 3.37 Å beneath it as cut"]}, "method": {"name": "r²SCAN on a slab, with HSE06 for the band edges that are marked so", "program": "dft", "known_error": "In our tests on ten faces, ionisation energies were on average 0.4 eV off in HSE06 and 0.8 in r²SCAN, and up to 1.1 and 1.7 too low (MgO), and seven faces' affinities 0.3 and 0.4 eV off on average, and up to 0.9 and 1.2; the surface energy is untested."}, "notes": ["The band edges given are the crystal's own.", "The surface stress is rough: in our test on one face of a metal, it went from 0.8 to 1.9 N/m with the mesh and the thickness.", "The cut shares one plane's atoms unevenly between the two sides, and a face that ends in a whole plane can have very different values.", "The cut breaks 5.7 Cu–S (2.30 to 2.31 Å), 2.2 Sn–S (2.44 to 2.45 Å), 1.4 Hg–S (2.56 to 2.57 Å) and 0.7 Zn–S (2.36 Å) bonds per nm², for the two new faces together.", "The slab's two sides differ, so its energy and stress are their means, and any pair of numbers is in the order of the terminations.", "The slab is bare and stoichiometric. A learned potential (PET-OMat) chose its cut and starting positions, from which r²SCAN relaxed it, with its middle held. A reconstruction may have been missed.", "The values leave out spin–orbit coupling.", "The remaining notes are on the crystal's structure and ground state.", "r²SCAN puts Cu's and Ag's filled d levels too high, so such a compound's gap is typically 0.6 to 1.1 eV too narrow, and can close."], "caution": "Some of these results are doubtful; see the notes after them.", "values": {"mean_surface_energy_J_per_m2": 0.52, "ionisation_energy_eV": [5.37, 5.62], "electron_affinity_eV": [5.25, 5.5], "ionisation_energy_hse06_eV": [5.73, 6.05], "electron_affinity_hse06_eV": [4.87, 5.19], "work_function_eV": [5.43, 5.67], "mean_tensile_surface_stress_averaged_over_directions_N_per_m": 0.3, "outer_atoms_move_out_from_slab_middle_A": [{"S": 0.27, "Cu": -0.73}, {"S": -0.11}]}, "structure": {"cell": {"a": 12.218, "b": 5.508, "c": 24.617, "beta": 90.49}, "sites": [["Cu", "4c", -0.0058, 0, 0.2557], ["Cu", "4c", 0.105, 0.5008, 0.6449], ["Cu", "4c", 0.0957, 0.5053, 0.1529], ["Cu", "4c", 0.1979, 0.0042, 0.0504], ["Cu", "4c", 0.202, -0.0039, 0.5485], ["Hg", "2a", 0, 0.5002, 0], ["Hg", "4c", 0.2081, 0.5016, 0.7958], ["Zn", "4c", 0.0949, -0.0017, 0.4031], ["Sn", "2b", 0, 0.4981, 0.5], ["Sn", "4c", 0.1031, 0.0024, 0.8974], ["Sn", "4c", 0.1915, 0.5002, 0.3067], ["S", "4c", 0.0408, 0.7631, 0.8196], ["S", "4c", 0.0352, 0.7576, 0.3295], ["S", "4c", 0.0581, 0.2393, 0.5754], ["S", "4c", 0.0584, 0.2447, 0.0822], ["S", "4c", 0.1274, 0.2681, 0.2284], ["S", "4c", 0.1469, 0.2398, 0.7151], ["S", "4c", 0.1564, 0.7521, 0.4755], ["S", "4c", 0.1652, 0.7648, 0.9755], ["S", "4c", 0.2351, 0.7461, 0.1217], ["S", "4c", 0.2512, 0.7362, 0.6183]], "relaxed_in": "r²SCAN", "starting_structure": "a calculated one from the Materials Project", "slab": {"atoms": 120, "thickness_A": 17.8, "surface_cell": {"a": 5.51, "b": 25.46, "gamma": 83.8}}}, "ground_state": {"method": "r²SCAN", "program": "dft", "energy_above_hull_meV_per_atom": 8, "magnetic_order": "none"}, "notes_on_the_results": {"notes": ["Those differ slightly, which adds to the error of any difference between the runs, and can by itself fail a check.", "Relaxing moves Cu atoms by up to 1.1 Å, so the values are of a face that has rearranged, and may no longer end as it was cut.", "The slab has no gap, because its faces have states of their own or charge passes between them. Moments or a larger reconstruction could open a gap and lower the energy.", "HSE06 was run on a mesh that is coarse for a slab with no gap, so its band edges are less sure.", "Another cut of this face gives 0.52 J/m², as the mean of its two sides.", "The remaining notes are on the crystal's structure and ground state.", "The ground state's band edges weren't searched for again with spin–orbit coupling, so its gap with that may be too wide."]}, "run_times": {"this_property": ["The learned potential PET-OMat, first guess at the structure, which DFT may not use (40 atoms): 13 s on 4 vCPUs (AMD EPYC).", "The learned potential PET-OMat, screening and relaxations of candidate slabs, 8 runs: from 8 s (at most 128 atoms) to 8.0 min (at most 128 atoms, 13 faces) on 16 vCPUs, summing to 23 min.", "r²SCAN single point, 38 runs: from 36 s (40 atoms, 55 k-points) to 17 min (120 atoms, 30 k-points, cell with vacuum) on 16 vCPUs, summing to 3.6 h.", "r²SCAN single point, 12 runs (cell with vacuum): from 11 min (240 atoms, 6 k-points) to 26 min (240 atoms, 18 k-points) on 32 vCPUs (Intel Xeon), summing to 3.5 h.", "r²SCAN single point, 3 runs (40 atoms): from 11 s (306 k-points) to 12 s (378 k-points) on one H100 GPU, summing to 35 s.", "r²SCAN single point, 3 runs: from 2.3 min (80 atoms, 36 k-points) to 11 min (120 atoms, 18 k-points, cell with vacuum) on 16 vCPUs (AMD EPYC), summing to 20 min.", "r²SCAN single point (80 atoms, 18 k-points, cell with vacuum): 7.6 min on 4 vCPUs (AMD EPYC).", "r²SCAN relaxation in a fixed cell, 3 runs (cell with vacuum, 5 steps): from 2.2 min (80 atoms, 8 k-points) to 17 min (120 atoms, 12 k-points) on 16 vCPUs, summing to 23 min.", "r²SCAN relaxation in a fixed cell, 2 runs (200 atoms, 12 k-points, cell with vacuum): 13 min (6 steps) and 17 min (7 steps) on 32 vCPUs (Intel Xeon).", "r²SCAN relaxation in a fixed cell, 16 runs (cell with vacuum): from 60 s (40 atoms, 16 k-points, 5 steps) to 17 min (120 atoms, 14 k-points, 6 steps) on 16 vCPUs, summing to 1.9 h.", "HSE06 single point with band energies (40 atoms, 15 k-points, bands at 1 k-point): 2.1 min on 32 vCPUs (Intel Xeon).", "HSE06 single point (40 atoms, 15 k-points): 3.8 min on 32 vCPUs (AMD EPYC).", "HSE06 single point with band energies (40 atoms, 15 k-points, bands at 5 k-points): 1.8 min on 32 vCPUs (AMD EPYC).", "r²SCAN single point with band energies, 5 runs: from 31 s (40 atoms, 25 k-points, bands at 1 k-point) to 21 min (160 atoms, 18 k-points, bands at 18 k-points, cell with vacuum) on 16 vCPUs (Intel Xeon), summing to 52 min.", "HSE06 single point, 6 runs (cell with vacuum): from 3.3 min (40 atoms, 12 k-points) to 14 min (80 atoms, 4 k-points) on 16 vCPUs, summing to 54 min.", "Together these used 268 vCPU-hours and 35 s of an H100.", "These runs were for 12 cuts of its faces together."]}}